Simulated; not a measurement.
{"formula": "Ba4Gd2Cd3S10", "space_group": "Cmc2_1", "property": "electric field gradients and quadrupole couplings", "method": {"name": "r²SCAN+rVV10", "program": "dft", "known_error": "In our tests on 74 crystals, none a known magnet or with a U, 83 quadrupole couplings lay typically 10% from the measured ones, but small ones can be far off, and in four salts with nearly degenerate d orbitals Fe's Mössbauer splittings were mostly 1.6 to 3 times too large."}, "notes": ["The gradients are for atoms at rest. Vzz is the tensor's principal value of largest size. A coupling is the size of eQVzz/h, for the isotope's tabulated quadrupole moment Q (Stone, IAEA, INDC(NDS)-0833, 2021). A site's number counts its element's sites in the structure's order.", "Spin–orbit coupling is left out, which can move the gradients at and beside Gd. In our tests it moved some heavy elements' by next to nothing, and Bi's in Bi₂Se₃ by over half.", "The gradient at Gd1 and Gd2 is less sure than the known error says: in our tests on three metals, Gd's was 0.4 to 1.6 times the measured one.", "The gradients are those of the magnetic state, whose order, uneven filling of the orbitals or slight distortion can give a site a gradient or an asymmetry that the structure's symmetry forbids. Where it makes a site's atoms differ, the largest is given. An NQR line leaves out the hyperfine field of that order, which would split it.", "The remaining notes are on the crystal's structure and ground state.", "The gap in r²SCAN+rVV10 is typically 20 to 30% too narrow, by our tests.", "r²SCAN+rVV10 can choose the wrong magnetic order, or give one to a crystal that really has none."], "caution": "Some of these results are doubtful; see the notes after them.", "values": {"sites": {"Ba1": {"Vzz_1e21_V_per_m2": -5.11, "asymmetry": 0.6, "isotope": "137Ba", "quadrupole_coupling_size_MHz": 29.2, "highest_NQR_line_MHz": 15.4}, "Ba2": {"Vzz_1e21_V_per_m2": -10.5, "asymmetry": 0.47, "isotope": "137Ba", "quadrupole_coupling_size_MHz": 60.2, "highest_NQR_line_MHz": 31.2}, "Ba3": {"Vzz_1e21_V_per_m2": 4.57, "asymmetry": 0.88, "isotope": "137Ba", "quadrupole_coupling_size_MHz": 26.1, "highest_NQR_line_MHz": 14.6}, "Ba4": {"Vzz_1e21_V_per_m2": 6.61, "asymmetry": 0.14, "isotope": "137Ba", "quadrupole_coupling_size_MHz": 37.7, "highest_NQR_line_MHz": 18.9}, "Gd1": {"Vzz_1e21_V_per_m2": -4.32, "asymmetry": 0.54, "isotope": "155Gd", "quadrupole_coupling_size_MHz": 133, "highest_NQR_line_MHz": 69.4}, "Gd2": {"Vzz_1e21_V_per_m2": -5.28, "asymmetry": 0.64, "isotope": "155Gd", "quadrupole_coupling_size_MHz": 162, "highest_NQR_line_MHz": 86.5}, "Cd1": {"Vzz_1e21_V_per_m2": -11.1, "asymmetry": 0.83}, "Cd2": {"Vzz_1e21_V_per_m2": -11.8, "asymmetry": 0.66}, "Cd3": {"Vzz_1e21_V_per_m2": 8.08, "asymmetry": 0.34}, "S1": {"Vzz_1e21_V_per_m2": 1.68, "asymmetry": 0.69, "Vzz_axis": "along a", "isotope": "33S", "quadrupole_coupling_size_MHz": 2.83, "highest_NQR_line_MHz": 1.52}, "S2": {"Vzz_1e21_V_per_m2": 1.78, "asymmetry": 0.21, "Vzz_axis": "along a", "isotope": "33S", "quadrupole_coupling_size_MHz": 2.99, "highest_NQR_line_MHz": 1.5}, "S3": {"Vzz_1e21_V_per_m2": -6.24, "asymmetry": 0.73, "Vzz_axis": "towards a neighbouring Gd", "isotope": "33S", "quadrupole_coupling_size_MHz": 10.5, "highest_NQR_line_MHz": 5.68}, "S4": {"Vzz_1e21_V_per_m2": 5.03, "asymmetry": 0.96, "Vzz_axis": "along a", "isotope": "33S", "quadrupole_coupling_size_MHz": 8.44, "highest_NQR_line_MHz": 4.82}, "S5": {"Vzz_1e21_V_per_m2": -6.33, "asymmetry": 0.52, "Vzz_axis": "at 89° to its shortest bond (to Cd)", "isotope": "33S", "quadrupole_coupling_size_MHz": 10.6, "highest_NQR_line_MHz": 5.54}, "S6": {"Vzz_1e21_V_per_m2": 8.71, "asymmetry": 0.08, "Vzz_axis": "towards a neighbouring Cd", "isotope": "33S", "quadrupole_coupling_size_MHz": 14.6, "highest_NQR_line_MHz": 7.31}, "S7": {"Vzz_1e21_V_per_m2": 10.7, "asymmetry": 0.01, "Vzz_axis": "towards a neighbouring Cd", "isotope": "33S", "quadrupole_coupling_size_MHz": 17.9, "highest_NQR_line_MHz": 8.97}, "S8": {"Vzz_1e21_V_per_m2": 4.14, "asymmetry": 0.56, "Vzz_axis": "along its bonds to Cd and Gd", "isotope": "33S", "quadrupole_coupling_size_MHz": 6.95, "highest_NQR_line_MHz": 3.65}, "S9": {"Vzz_1e21_V_per_m2": 3.48, "asymmetry": 0.23, "Vzz_axis": "towards a neighbouring Cd", "isotope": "33S", "quadrupole_coupling_size_MHz": 5.84, "highest_NQR_line_MHz": 2.95}, "S10": {"Vzz_1e21_V_per_m2": 3.14, "asymmetry": 0.48, "Vzz_axis": "towards a neighbouring Cd", "isotope": "33S", "quadrupole_coupling_size_MHz": 5.27, "highest_NQR_line_MHz": 2.74}}}, "structure": {"cell": {"a": 4.17, "b": 17.93, "c": 26.639}, "sites": [["Ba", "4a", 0, 0.0757, 0], ["Ba", "4a", 0, 0.0971, 0.1822], ["Ba", "4a", 0, 0.3369, 0.9538], ["Ba", "4a", 0, 0.3397, 0.2349], ["Gd", "4a", 0, 0.004, 0.3432], ["Gd", "4a", 0, 0.4196, 0.0974], ["Cd", "4a", 0, 0.2813, 0.5748], ["Cd", "4a", 0, 0.3369, 0.8052], ["Cd", "4a", 0, 0.3435, 0.3874], ["S", "4a", 0, 0.076, 0.6653], ["S", "4a", 0, 0.0917, 0.5272], ["S", "4a", 0, 0.1523, 0.8332], ["S", "4a", 0, 0.1578, 0.3617], ["S", "4a", 0, 0.2662, 0.1116], ["S", "4a", 0, 0.2865, 0.7207], ["S", "4a", 0, 0.2926, 0.4752], ["S", "4a", 0, 0.4265, 0.5902], ["S", "4a", 0, 0.4819, 0.7758], ["S", "4a", 0, 0.4888, 0.4145]], "relaxed_in": "r²SCAN+rVV10", "starting_structure": "a calculated one from the Materials Project"}, "ground_state": {"method": "r²SCAN+rVV10", "program": "dft", "energy_above_hull_meV_per_atom": 7, "magnetic_order": "antiferromagnetic", "kind_of_order_is_decided_in_this_method": false}, "notes_on_the_results": {"notes": ["By Löwdin's projections, S5's p orbital along the axis of Vzz holds 1.71 electrons, and the two across it 1.64 each on average; S6's p orbital along the axis of Vzz holds 1.56 electrons, and the two across it 1.67 each on average; S7's p orbital along the axis of Vzz holds 1.60 electrons, and the two across it 1.70 each on average. These counts move charge from anions to cations, so they compare only between sites with like neighbours, and to about 0.03 electron. In our tests an imbalance of under 0.2 electron followed the gradient poorly.", "Where the asymmetry is near 1, Vzz's sign and axis say little.", "The remaining notes are on the crystal's structure and ground state.", "The magnetic order is undecided, since the lowest states are too close to rank with confidence."]}, "run_times": {"this_property": ["r²SCAN+rVV10 single point with electric field gradients (76 atoms, 24 k-points, spin-polarised): 19 min on 16 vCPUs (AMD EPYC).", "r²SCAN+rVV10 single point (76 atoms, 24 k-points, spin-polarised): 23 min on 16 vCPUs (AMD EPYC).", "Together these used 11 vCPU-hours."]}}